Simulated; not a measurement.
{"formula": "Eu(BH4)2", "space_group": "Pbcn", "property": "lattice thermal conductivity", "of": {"temperature_K": 600}, "method": {"name": "the phonons' Boltzmann equation by relaxation times, with three-phonon and isotope scattering but none by spins, and wave-like tunnelling between branches, on forces from r²SCAN", "program": "The DFT code and phono3py 4.13, with our own scripts for the force constants", "known_error": "In our tests near 300 K, some in PBEsol, crystals that were too anharmonic for this method or had imaginary modes came out at 0.3 to 4 times the measured value."}, "notes": ["The crystal is taken as perfectly ordered, and any mixing of its elements on one kind of site, as in a solid solution, would usually lower the conductivity, and greatly if their masses differ widely.", "The forces are those of the ferromagnetic state that was calculated, at 0 K. Heat that the spins carry is left out, and so is their scattering of phonons. That scattering would lower the lattice's part, above all where the spins are disordered. In our test at 300 K, MnF₂, MnO and MnTe, and NiO and Fe₂O₃ with a U, came out at 0.7 to 1.4 times their measured conductivities, but Cr₂O₃ at 3.4 times.", "Hydrogen's zero-point motion is large, and its effect on the force constants is left out.", "Wavevectors q are in the reciprocal axes of the conventional cell.", "The remaining notes are on the crystal's structure and ground state.", "r²SCAN can make the volume of a compound of divalent Eu 5% too small.", "r²SCAN puts europium's filled 4f states too high, so the real gap may be much wider than r²SCAN's.", "r²SCAN can choose the wrong magnetic order, or give one to a crystal that really has none."], "caution": "Some of these results are doubtful; see the notes after them.", "structure": {"cell": {"a": 6.654, "b": 8.569, "c": 7.368}, "sites": [["Eu", "4c", 0, 0.1362, 0.25], ["B", "8d", 0.2546, 0.4009, 0.0938], ["H", "8d", 0.1662, 0.319, 0.985], ["H", "8d", 0.2843, -0.0372, 0.5622], ["H", "8d", 0.2094, 0.3734, 0.2509], ["H", "8d", 0.0637, 0.1228, 0.5838]], "relaxed_in": "r²SCAN", "starting_structure": "a calculated one from the Materials Project"}, "values": {"conductivity_W_per_m_K": null}, "ground_state": {"method": "r²SCAN", "program": "dft", "energy_above_hull_meV_per_atom": 6, "magnetic_order": "ferromagnetic"}, "notes_on_the_results": {"notes": ["The conductivity isn't settled, since the fitted force constants give imaginary phonons, among them one of 8i cm⁻¹ at q = (0, 2/5, 0) (in the Brillouin zone of Pbcn), with 88% of its kinetic energy on Eu, which may be the fit's error or a real instability.", "With the imaginary modes simply left out, phono3py gives 0.95 W/(m K) at 600 K, as a mean over directions, with principal values from 0.83 to 1.1. That is by relaxation times and tunnelling, and without four-phonon scattering. It may be far off, and counts as no value. In our test in DFT, five real crystals with modes of up to 110i cm⁻¹ came out at 0.3 to 1.9 times their measured conductivities.", "Its harmonic spectrum, by frozen waves, leaves it unsettled whether any mode is imaginary. The lowest came out at 11i cm⁻¹ at q = (0, 1/3, 0).", "The remaining notes are on the crystal's structure and ground state.", "The crystal lies 6 meV per atom above another structure of this formula, one built by analogy with a form of CaB₂H₈, in space group C2/c."]}, "run_times": {"this_property": ["Drawing of randomly displaced supercells: 4 s on 4 vCPUs (Intel Xeon).", "r²SCAN single point, 40 runs (spin-polarised): from 24 s (132 atoms, 6 k-points) to 2.0 min (220 atoms, 12 k-points) on 16 vCPUs (AMD EPYC), summing to 31 min.", "PBEsol+U single point (44 atoms, 24 k-points, spin-polarised): 13 s on 4 vCPUs (AMD EPYC).", "PBEsol+U single point (44 atoms, 96 k-points, spin-polarised): 14 s on 16 vCPUs (AMD EPYC).", "PBEsol+U relaxation (44 atoms, 24 k-points, spin-polarised, 10 steps): 22 s on 16 vCPUs (AMD EPYC).", "PBEsol+U single point with band energies, 2 runs (44 atoms, 96 k-points, spin-polarised): 18 s (bands at 15 k-points) and 33 s (bands at 72 k-points) on 16 vCPUs (AMD EPYC).", "PBEsol+U DFPT permittivity and Born charges with their ground state (44 atoms, 36 k-points, further k-points of its own for the field's response, spin-polarised): 28 s on 16 vCPUs (AMD EPYC).", "phono3py, harmonic phonons, after a fit of force constants to given forces (44 atoms, 125 q-points): 2.7 min on 16 vCPUs (AMD EPYC).", "phono3py, phonon Boltzmann transport by relaxation times with three-phonon scattering, after a fit of force constants to given forces (44 atoms, 125 q-points): 6.0 min on 16 vCPUs (AMD EPYC).", "Together these used 11 vCPU-hours."]}}